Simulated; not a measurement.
{"formula": "Ca3InSn2", "space_group": "P4/mmm", "property": "plasma frequency and Fermi velocity", "method": {"name": "r²SCAN", "program": "The DFT code and BoltzTraP2 26.3.1", "known_error": "In our tests on 28 metals, its plasma frequencies missed the measured ones by 13% in the median and were mostly too high, most of all in the magnets Fe and FeSn, at 1.7 and 2.6 times the measured."}, "notes": ["BoltzTraP2 interpolated the bands from 767 irreducible k-points. The sums over the Fermi surface are at 300 K, without spin–orbit coupling. The plasma frequency is Drude's, unscreened. All electrons are taken to have one mean free path λ, which isn't calculated. Correlations that make electrons heavier are left out."], "structure": {"cell": {"a": 3.824, "c": 11.659}, "sites": [["Ca", "1a", 0, 0, 0], ["Ca", "2g", 0, 0, 0.3354], ["In", "1d", 0.5, 0.5, 0.5], ["Sn", "2h", 0.5, 0.5, 0.1741]], "relaxed_in": "r²SCAN", "starting_structure": "a calculated one from the Alexandria database"}, "values": {"plasma_frequency_eV": 5.45, "rms_fermi_velocity_1e5_m_per_s": 9.1, "resistivity_times_mean_free_path_1e-16_ohm_m2": 15.6, "lowest_plasma_frequency_eV": 3.85, "highest_plasma_frequency_eV": 6.09, "resistivity_times_mean_free_path_along_best_axis_1e-16_ohm_m2": 12.6, "resistivity_times_mean_free_path_along_worst_axis_1e-16_ohm_m2": 29.1}, "ground_state": {"method": "r²SCAN", "program": "dft", "energy_above_hull_meV_per_atom": 88, "magnetic_order": "none"}, "notes_on_the_results": {"notes": ["The plasma frequency is 6.09 eV in the ab plane and 3.85 along c, with a root mean square of 5.45. On their own k-mesh, these sums have 0.39 states per eV and atom at the Fermi level.", "The resistivity times λ is 12.6 × 10⁻¹⁶ Ω m² in the ab plane and 29.1 along c, with a harmonic mean of 15.6."]}, "run_times": {"this_property": ["r²SCAN single point with band energies, 2 runs (6 atoms, 256 k-points): 13 s (bands at 126 k-points) and 14 s (bands at 56 k-points) on 4 vCPUs (AMD EPYC).", "r²SCAN single point with band energies, 5 runs (6 atoms, 256 k-points): from 8 s (bands at 300 k-points) to 12 s (bands at 767 k-points) on 16 vCPUs (AMD EPYC), summing to 46 s.", "BoltzTraP2, band interpolation and Boltzmann transport, 4 runs (6 atoms, 6 bands): from 15 s (126 irreducible k-points) to 19 s (767 irreducible k-points) on 4 vCPUs (AMD EPYC), summing to 66 s.", "Together these used 18 vCPU-minutes."]}}